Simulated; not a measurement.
{"formula": "SrLaAuSe3", "space_group": "Cmcm", "property": "band gap", "method": {"name": "HSE06, without phonons or spin–orbit coupling, but for the values that name the coupling", "program": "dft", "known_error": "In our tests on 150 semiconductors to which it gave 1 to 4 eV, HSE06 missed the measured gap by 0.3 eV on average, and was up to about 1 eV too narrow in ionic ones."}, "notes": ["The change that spin–orbit coupling makes to the gap is from HSE06 made self-consistent with it.", "In our tests on 16 gaps under 4 eV, HSE06 with the coupling was 0.2 eV narrower than measured on average, and it can be 1 eV narrower in an ionic crystal."], "values": {"band_gap_eV": 2.07, "gap_type": "direct", "valence_top_at": "Γ", "conduction_bottom_at": "Γ", "least_direct_gap_eV": 2.07, "band_gap_with_spin_orbit_eV": 1.97, "least_direct_gap_with_spin_orbit_eV": 1.97}, "structure": {"cell": {"a": 4.232, "b": 13.794, "c": 11.022}, "sites": [["Sr", "4c", 0, 0.2445, 0.25], ["La", "4a", 0, 0, 0], ["Au", "4c", 0, 0.5301, 0.25], ["Se", "4c", 0, 0.9097, 0.25], ["Se", "8f", 0, 0.3521, 0.5657]], "relaxed_in": "r²SCAN+rVV10", "starting_structure": "a calculated one from the Alexandria database"}, "ground_state": {"method": "r²SCAN+rVV10", "program": "dft", "energy_above_hull_meV_per_atom": 69, "band_gap_eV": 1.6, "band_gap_with_spin_orbit_eV": 1.53, "magnetic_order": "none"}, "run_times": {"this_property": ["HSE06 single point with band energies (12 atoms, 48 k-points, bands at 1 k-point): 49 s on 16 vCPUs (AMD EPYC).", "HSE06 single point (12 atoms, 12 k-points): 8 s on 16 vCPUs (AMD EPYC).", "HSE06+SOC single point (12 atoms, 12 k-points): 64 s on 16 vCPUs (AMD EPYC).", "Together these used 32 vCPU-minutes."]}}